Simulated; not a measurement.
{"formula": "Li2PaI6", "space_group": "P-31c", "property": "relaxed structure and formation energy", "method": {"name": "r²SCAN+rVV10", "program": "dft", "known_error": "On compounds of Pa to Cm in our tests, with or without rVV10, it missed over 50 measured formation enthalpies by 0.07 to 0.08 eV per atom and 147 volumes by 2.2% on average. Its competing phases and elements may have used any of our builds. Put on one zero, their energies agreed within 0.13 meV per atom in nine of ten, but about one magnetic run in fifty ended in another state."}, "notes": ["A learned potential took the relaxation's first steps, and DFT finished it. No distortion of lower symmetry was looked for, except any that an order of spins or orbitals brings, so the crystal may be unstable against one.", "The values with spin–orbit coupling rest on a further run, with no atom moved and the spins started along c. All the others leave it out. With Pa to Cm we haven't tested the coupling's effect on the formation energy against measurement, and it can differ much between functionals and between programs.", "The hull is built from a list of measured and predicted phases of these elements, in the same method. Most of those were relaxed by a learned potential and then loosely by DFT, which in a few left the potential's cell as it was.", "In our tests the cohesive energies of Th to Cm missed by up to 1 eV per atom.", "A label such as Li1 counts that element's sites, in the structure's order.", "The formation energy is relative to bcc Li, tetragonal Pa and solid I₂.", "Our list of phases has no other structure of this formula, so none was compared.", "Few compounds of Pa have been made, so a missing competing phase is likelier than usual.", "A partly filled 5f shell has several states in r²SCAN, and a calculation can end in one that is up to 0.1 eV per atom above the lowest, with another gap and another ranking of the magnetic orders.", "The moments on protactinium are the spins alone, without the orbital moment, which opposes the spin and is usually as large or larger. The real moments on protactinium, and their order, may be quite different, or they may vanish.", "Protactinium has no stable isotope, so this crystal is radioactive.", "With spin–orbit coupling a gap in r²SCAN+rVV10 is usually too narrow, so it needn't be nearer the real one than the gap without.", "r²SCAN+rVV10 can choose the wrong magnetic order, or give one to a crystal that really has none."], "caution": "Some of these results are doubtful; see the notes after them.", "values": {"formation_energy_eV_per_atom": -1.264, "energy_above_hull_meV_per_atom": 0, "cohesive_energy_eV_per_atom": 3.36, "band_gap_eV": 1.16, "gap_is_direct": true, "least_direct_gap_eV": 1.16, "density_g_per_cm3": 5.09, "volume_Å3_per_atom": 36.47, "magnetic_order": "antiferromagnetic", "kind_of_order_is_decided_in_this_method": false, "net_moment_μB_per_formula_unit": 0.0, "formation_energy_with_spin_orbit_eV_per_atom": -1.251, "band_gap_with_spin_orbit_eV": 0.95, "dimensions_of_bonding": 2, "is_polar": false, "nearest_neighbours_Å": {"Li–I": 3.0, "Pa–I": 3.03}, "neighbours": {"Li1": "6 I at 3.00 Å [LiI₆ octahedron]", "Li2": "6 I at 3.00 Å [LiI₆ octahedron]", "Pa": "6 I at 3.03 Å [PaI₆ octahedron]", "I": "2 Li at 3.00 Å and 1 Pa at 3.03 Å"}, "lowest_mixture_of_other_formulas": [{"formula": "PaI4", "space_group": "P2_1/c", "share_of_atoms": 0.556, "formation_energy_eV_per_atom": -1.122, "structure_is_by_analogy": true}, {"formula": "LiI", "space_group": "Fm-3m", "share_of_atoms": 0.444, "formation_energy_eV_per_atom": -1.365, "structure_is_from": "the Materials Project"}], "energy_above_that_mixture_meV_per_atom": -34}, "structure": {"cell": {"a": 7.39, "c": 13.882}, "sites": [["Li", "2a", 0, 0, 0.25], ["Li", "2c", "1/3", "2/3", 0.25], ["Pa", "2d", "2/3", "1/3", 0.25], ["I", "12i", 0.0034, 0.3333, 0.1249]], "relaxed_in": "r²SCAN+rVV10", "before_relaxation": {"source": "a guess, made by putting other elements into another crystal's structure, and relaxing or resizing it with learned potentials", "space_group": "P-31c", "cell": {"a": 7.428, "c": 14.819}, "sites": [["Li", "2a", 0, 0, 0.25], ["Li", "2c", "1/3", "2/3", 0.25], ["Pa", "2d", "2/3", "1/3", 0.25], ["I", "12i", 0.0027, 0.3331, 0.1329]]}}, "notes_on_the_results": {"notes": ["Through its 6 I, each Li shares edges with 3 Li and 3 Pa. Through its 6 I, Pa shares edges with 6 Li.", "The strongest bonds, judged by their lengths, form layers, and the shortest contact between those is I–I at 4.25 Å.", "The magnetic order is undecided, since the lowest states are too close to rank with confidence. The spins lie 7.4 Å or more apart and hardly couple, so they would be paramagnetic at all but the lowest temperatures.", "The band gap is direct, at L. The valence bands are as high at Γ, to within 0.01 eV. r²SCAN puts the filled 5f levels of protactinium too high and the empty ones too low, so the real gap may be much wider than r²SCAN's, as it was by 1.5 to 2 eV in our tests of three dioxides."]}, "run_times": {"relaxation_and_ground_state": ["The learned potential PET-MAD, first guess at the structure, which DFT may not use (18 atoms): 19 s on 4 vCPUs (AMD EPYC).", "r²SCAN+rVV10 single point, 5 runs (18 atoms): from 13 s (12 k-points, light settings) to 47 s (18 k-points, spin-polarised) on 4 vCPUs (Intel Xeon), summing to 2.7 min.", "r²SCAN+rVV10 single point, 5 runs (spin-polarised, light settings): from 10 s (36 atoms, 6 k-points) to 52 s (36 atoms, 16 k-points) on 16 vCPUs (Intel Xeon), summing to 1.9 min.", "r²SCAN+rVV10 relaxation, 3 runs (18 atoms, spin-polarised): from 24 s to 32 s (both of those: 75 k-points, 2 steps) on 16 vCPUs (Intel Xeon), summing to 81 s.", "r²SCAN+rVV10 single point with band energies, 3 runs (18 atoms, spin-polarised): from 10 s (12 k-points, bands at 8 k-points) to 98 s (75 k-points, bands at 29 k-points) on 16 vCPUs, summing to 2.9 min.", "r²SCAN+rVV10+SOC single point with band energies, 2 runs (18 atoms, 12 k-points): 58 s (bands at 8 k-points) and 84 s (with a search for the band edges over many further k-points) on 16 vCPUs (Intel Xeon).", "Together these used 2.5 vCPU-hours."]}}